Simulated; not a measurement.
{"material": "RhSb on GaN(000-1)", "family": "contacts to nitride semiconductors", "design": {"semiconductor": "GaN", "face": "(000-1)", "contact": "RhSb"}, "name": "RhSb on GaN(000-1)", "semiconductor": "GaN", "semiconductor_face": "(000-1)", "contact": "RhSb", "contact_structure": "relaxed from COD 9009911", "contact_space_group": "Pnma", "spin": "none, so any magnetic order is left out", "terminating_element": null, "segregated_element": null, "method": "Periodic cells of alternating semiconductor and contact, each with two interfaces and its own orientation of the contact, which takes the strain. The learned potential PET-MAD chose each cell's endings and arrangement. Our DFT code then relaxed all but the semiconductor's middle in r²SCAN (PAW, 480 eV). A barrier joins r²SCAN's Fermi level to the bulk's HSE06 band edges through the electrostatic potential in that middle, with spin–orbit coupling in the valence edge. It is the named face's, and the interface energy is the mean of that face's and the opposite one's. The interface energy is against the bulk semiconductor and the strained contact, whose strain energy is the learned potential's, at the chemical potentials given, which are in the middle of any range that is left free, and against the pure element for any added atoms. That with no reservoir has each cell at the potentials that favour it least, of those that the two crystals allow. A relaxation has settled once its forces are under 0.12 eV/Å and the next step promises under 0.03 eV, or once they are under 0.35 eV/Å and two steps have gained under 0.03 eV.", "check_against_measurements": {"summary": "This method failed its comparison with measurements on such contacts. Against published electron barriers of 13 contacts on GaN and AlN, it was 1.16 eV off (root mean square), though studies of n-type and p-type layers differ by more than that among themselves. Within one study, the difference between two contacts was 1.00 eV off, which is worse than the 0.42 eV of predicting none. AlGaN₂, BN, most compounds and interface energies are unchecked. That comparison came before the search was made to favour stoichiometric faces, and a rerun of most of its cases was still worse than predicting none. The calculated gaps of GaN and AlN are 3.15 and 5.61 eV, against a measured 3.43 (Liu et al., MRS Proceedings) and 6.02 (Physical Review B 82, 075208, 2010). So these values are this method's, and aren't known to be a real contact's.", "properties": {}}, "notes": ["on this polar face the barrier is rough, as the potential's slope in the semiconductor's middle is followed in a straight line to the face", "every interface is clean and at 0 K; the search lets the outer 3 to 4 Å of each crystal mix, which for a reactive metal can take up most or all of the contact, as that may be only 11 Å thick", "the search is short and can miss the lowest arrangement, and the barriers have no image lowering or band bending", "the k-mesh is shifted to leave out the zone's centre, so states at a band's very edge aren't sampled; a negative barrier means that the Fermi level lies in the band, and its size is rough", "VASP supplied the band edges' small steps from the k-mesh to the true extrema, and the spin–orbit shift", "in choosing the cells, any more or less N than a stoichiometric face has was priced at whichever end of the semiconductor's range of chemical potentials favours it least", "the search could add or remove outer atoms, so the element that meets the contact needn't be the one that usually ends this face"], "electron_barrier_eV": 1.81, "hole_barrier_eV": 1.34, "hse06_band_gap_eV": 3.15, "interface_energy_J_per_m2": 2.11, "interface_energy_with_no_reservoir_J_per_m2": 2.38, "values_are": "means over the cells", "cells_without_a_result": 0, "barrier_standard_error_eV": 0.26, "barrier_standard_error_is": "from these cells' scatter", "chemical_potentials_against_the_elements_eV": {"Ga": -0.65, "N": -0.65, "Rh": -0.52, "Sb": -0.52}, "cells": [{"contact_face": "(100)", "contact_strains_percent": [-0.3, -5.2], "area_angstrom2": 70.4, "formula": "Ga72N72Rh30Sb36", "electron_barrier_eV": 1.55, "hole_barrier_eV": 1.61, "interface_energy_J_per_m2": 2.08, "rough_electron_barrier_at_the_opposite_face_eV": 0.38, "k_mesh": [4, 2, 1], "largest_force_eV_per_angstrom": 0.071, "relaxation_settled": true, "thickest_mixed_layer_angstrom": 0.0, "contact_atoms": 66, "contact_atoms_over_3.6_angstrom_from_the_semiconductors": 54, "structure_from_the_learned_potential": {"lattice_angstrom": [[6.377, 0.0, 0.0], [0.0, 11.045, 0.0], [-1.762, -3.195, 41.775]], "species": ["Sb", "Sb", "Sb", "Rh", "Rh", "Rh", "Rh", "Rh", "Rh", "Sb", "Sb", "Sb", "Sb", "Sb", "Sb", "Ga", "Ga", "Ga", "Ga", "Ga", "Ga", "N", "N", "N", "N", "N", "Ga", "N", "N", "Ga", "N", "Ga", "Ga", "Ga", "Ga", "Ga", "Ga", "Ga", "Ga", "N", "N", "N", "N", "N", "N", "N", "N", "Ga", "Ga", "Ga", "Ga", "Ga", "Ga", "Ga", "Ga", "N", "N", "N", "N", "N", "N", "N", "N", "Ga", "Ga", "Ga", "Ga", "Ga", "Ga", "Ga", "Ga", "N", "N", "N", "N", "N", "N", "N", "N", "Ga", "Ga", "Ga", "Ga", "Ga", "Ga", "Ga", "Ga", "N", "N", "N", "N", "N", "N", "N", "N", "Ga", "Ga", "Ga", "Ga", "Ga", "Ga", "Ga", "Ga", "N", "N", "N", "N", "N", "N", "N", "N", "Ga", "Ga", "Ga", "Ga", "Ga", "Ga", "Ga", "Ga", "N", "N", "N", "N", "N", "N", "N", "N", "Ga", "Ga", "Ga", "Ga", "Ga", "Ga", "Ga", "Ga", "N", "N", "N", "N", "N", "N", "N", "N", "Ga", "Ga", "Ga", "Ga", "Ga", "Ga", "Ga", "Ga", "N", "N", "N", "N", "N", "N", "N", "N", "Sb", "Sb", "Sb", "Sb", "Sb", "Sb", "Rh", "Rh", "Rh", "Rh", "Rh", "Rh", "Sb", "Sb", "Sb", "Sb", "Sb", "Sb", "Rh", "Rh", "Rh", "Rh", "Rh", "Rh", "Sb", "Sb", "Sb", "Sb", "Sb", "Sb", "Rh", "Rh", "Rh", "Rh", "Rh", "Rh", "Sb", "Sb", "Sb", "Sb", "Sb", "Sb", "Rh", "Rh", "Rh", "Rh", "Rh", "Rh", "Sb", "Sb", "Sb"], "cartesian_positions_angstrom": [[0.585, 9.252, -16.11], [0.632, 5.593, -16.112], [0.584, 1.899, -16.105], [3.018, 9.213, -14.968], [3.006, 1.924, -14.942], [5.545, 3.799, -14.852], [5.547, 7.394, -14.795], [2.971, 5.582, -14.852], [5.539, 11.093, -14.852], [1.594, 7.51, -13.549], [1.884, 11.058, -13.472], [1.58, 3.659, -13.536], [4.868, 5.545, -12.995], [4.864, 1.958, -13.187], [4.793, 9.265, -13.131], [3.148, 11.021, -10.838], [1.587, 2.825, -10.776], [1.612, 8.216, -10.782], [4.778, 2.706, -10.62], [6.356, 5.531, -10.712], [4.771, 8.312, -10.594], [1.6, 0.976, -10.1], [3.138, 9.206, -10.075], [3.198, 3.677, -10.082], [1.622, 6.387, -10.113], [-0.017, 3.681, -10.079], [6.395, -0.004, -10.49], [4.752, 0.849, -10.042], [0.05, 9.185, -10.07], [3.273, 5.525, -10.717], [4.809, 6.49, -9.971], [3.166, 9.206, -8.092], [-0.001, 3.68, -8.087], [1.608, 0.944, -8.087], [4.762, 0.896, -8.052], [0.019, 9.184, -8.053], [3.188, 3.683, -8.087], [1.603, 6.421, -8.105], [4.79, 6.452, -8.029], [0.012, -0.003, -7.494], [3.192, 5.515, -7.468], [4.78, 2.749, -7.487], [4.776, 8.307, -7.466], [6.387, 5.515, -7.469], [3.168, 11.037, -7.464], [1.594, 2.77, -7.474], [1.599, 8.255, -7.471], [0.007, 5.52, -5.496], [1.598, 8.273, -5.495], [0.006, 0.001, -5.5], [1.595, 2.763, -5.498], [3.189, 5.518, -5.494], [4.781, 8.291, -5.492], [3.182, -0.003, -5.492], [4.783, 2.759, -5.503], [4.785, 6.443, -4.887], [6.382, 9.204, -4.887], [4.783, 0.915, -4.89], [6.375, 3.678, -4.883], [1.598, 6.437, -4.877], [3.185, 9.202, -4.879], [1.592, 0.922, -4.883], [3.19, 3.677, -4.883], [4.783, 6.443, -2.917], [6.377, 9.204, -2.917], [4.783, 0.92, -2.917], [6.377, 3.682, -2.917], [1.594, 6.443, -2.917], [3.188, 9.204, -2.917], [1.594, 0.92, -2.917], [3.188, 3.682, -2.917], [0.0, 5.522, -2.277], [1.594, 8.284, -2.277], [0.0, 0.0, -2.277], [1.594, 2.761, -2.277], [3.188, 5.522, -2.277], [4.783, 8.284, -2.277], [3.188, 0.0, -2.277], [4.783, 2.761, -2.277], [0.0, 5.522, -0.32], [1.594, 8.284, -0.32], [0.0, 0.0, -0.32], [1.594, 2.761, -0.32], [3.188, 5.522, -0.32], [4.783, 8.284, -0.32], [3.188, 0.0, -0.32], [4.783, 2.761, -0.32], [4.783, 6.443, 0.32], [6.377, 9.204, 0.32], [4.783, 0.92, 0.32], [6.377, 3.682, 0.32], [1.594, 6.443, 0.32], [3.188, 9.204, 0.32], [1.594, 0.92, 0.32], [3.188, 3.682, 0.32], [4.783, 6.443, 2.277], [6.377, 9.204, 2.277], [4.783, 0.92, 2.277], [6.377, 3.682, 2.277], [1.594, 6.443, 2.277], [3.188, 9.204, 2.277], [1.594, 0.92, 2.277], [3.188, 3.682, 2.277], [0.0, 5.522, 2.917], [1.594, 8.284, 2.917], [0.0, 0.0, 2.917], [1.594, 2.761, 2.917], [3.188, 5.522, 2.917], [4.783, 8.284, 2.917], [3.188, 0.0, 2.917], [4.783, 2.761, 2.917], [0.001, 5.516, 4.867], [1.59, 8.288, 4.87], [-0.008, 0.014, 4.869], [1.594, 2.766, 4.88], [3.196, 5.519, 4.865], [4.781, 8.279, 4.854], [3.196, 0.012, 4.866], [4.784, 2.766, 4.878], [4.787, 6.441, 5.515], [6.359, 9.213, 5.481], [4.779, 0.933, 5.535], [6.376, 3.684, 5.534], [1.599, 6.432, 5.488], [3.196, 9.211, 5.477], [1.596, 0.92, 5.506], [3.189, 3.686, 5.526], [3.207, 9.21, 7.414], [4.799, 6.444, 7.468], [1.598, 0.899, 7.455], [3.199, 3.684, 7.482], [1.604, 6.424, 7.428], [6.326, 9.228, 7.423], [6.368, 3.689, 7.5], [4.78, 0.949, 7.508], [1.578, 8.295, 7.914], [6.398, 5.544, 8.139], [3.201, 5.532, 8.13], [1.601, 2.74, 8.09], [0.004, 0.01, 8.097], [3.186, 11.022, 8.115], [4.773, 2.792, 8.168], [4.76, 8.27, 8.119], [1.502, 8.363, 9.784], [1.56, 2.743, 10.015], [3.215, 5.569, 10.081], [3.256, 10.997, 10.078], [0.072, 5.533, 10.113], [6.318, 11.02, 10.073], [4.771, 8.268, 10.109], [4.804, 2.776, 10.178], [1.664, 6.616, 10.651], [-0.016, 9.182, 10.588], [0.065, 3.716, 10.708], [4.781, 0.924, 10.666], [3.084, 9.094, 10.69], [3.085, 3.729, 10.763], [1.619, 0.873, 10.719], [4.836, 6.406, 10.822], [2.132, 7.942, 12.431], [2.028, 4.125, 12.655], [1.9, 0.586, 12.774], [5.139, 6.127, 13.013], [5.218, 9.782, 13.132], [5.162, 2.353, 13.272], [1.265, 6.141, 14.233], [1.284, 9.628, 14.287], [1.3, 2.391, 14.458], [3.805, 7.898, 14.38], [3.804, 4.3, 14.504], [3.777, 0.514, 14.562], [6.195, 7.884, 15.638], [6.242, 4.283, 15.646], [6.234, 0.488, 15.682], [3.038, 9.686, 16.331], [3.112, 2.417, 16.36], [2.996, 6.107, 16.292], [0.583, 9.688, 17.487], [0.608, 2.407, 17.47], [0.584, 6.096, 17.503], [4.456, 0.507, 17.599], [4.47, 4.301, 17.585], [4.457, 7.875, 17.598], [1.98, 0.526, 18.772], [1.994, 4.248, 18.786], [2.007, 7.896, 18.833], [5.193, 9.731, 19.434], [5.185, 2.39, 19.382], [5.197, 6.076, 19.459], [1.282, 9.75, 20.632], [1.272, 2.38, 20.579], [1.286, 6.062, 20.649], [3.769, 0.548, 20.694], [3.774, 4.216, 20.705], [3.784, 7.912, 20.751], [6.228, 0.547, 21.896], [6.233, 4.212, 21.898], [6.251, 7.907, 21.942], [3.06, 9.766, 22.556], [3.049, 2.379, 22.518], [3.067, 6.05, 22.561], [0.597, 9.77, 23.75], [0.592, 2.385, 23.711], [0.602, 6.034, 23.747], [4.467, 0.564, 23.853], [4.47, 4.202, 23.852], [4.456, 7.91, 23.851], [1.988, 0.582, 25.017], [2.008, 4.176, 25.02], [1.987, 7.904, 25.008]]}, "structure_relaxed_in_r2scan": {"lattice_angstrom": [[6.377, 0.0, 0.0], [0.0, 11.045, 0.0], [-1.73, -3.158, 41.778]], "species": ["Sb", "Sb", "Sb", "Rh", "Rh", "Rh", "Rh", "Rh", "Rh", "Sb", "Sb", "Sb", "Sb", "Sb", "Sb", "Ga", "Ga", "Ga", "Ga", "Ga", "Ga", "N", "N", "N", "N", "N", "Ga", "N", "N", "Ga", "N", "Ga", "Ga", "Ga", "Ga", "Ga", "Ga", "Ga", "Ga", "N", "N", "N", "N", "N", "N", "N", "N", "Ga", "Ga", "Ga", "Ga", "Ga", "Ga", "Ga", "Ga", "N", "N", "N", "N", "N", "N", "N", "N", "Ga", "Ga", "Ga", "Ga", "Ga", "Ga", "Ga", "Ga", "N", "N", "N", "N", "N", "N", "N", "N", "Ga", "Ga", "Ga", "Ga", "Ga", "Ga", "Ga", "Ga", "N", "N", "N", "N", "N", "N", "N", "N", "Ga", "Ga", "Ga", "Ga", "Ga", "Ga", "Ga", "Ga", "N", "N", "N", "N", "N", "N", "N", "N", "Ga", "Ga", "Ga", "Ga", "Ga", "Ga", "Ga", "Ga", "N", "N", "N", "N", "N", "N", "N", "N", "Ga", "Ga", "Ga", "Ga", "Ga", "Ga", "Ga", "Ga", "N", "N", "N", "N", "N", "N", "N", "N", "Ga", "Ga", "Ga", "Ga", "Ga", "Ga", "Ga", "Ga", "N", "N", "N", "N", "N", "N", "N", "N", "Sb", "Sb", "Sb", "Sb", "Sb", "Sb", "Rh", "Rh", "Rh", "Rh", "Rh", "Rh", "Sb", "Sb", "Sb", "Sb", "Sb", "Sb", "Rh", "Rh", "Rh", "Rh", "Rh", "Rh", "Sb", "Sb", "Sb", "Sb", "Sb", "Sb", "Rh", "Rh", "Rh", "Rh", "Rh", "Rh", "Sb", "Sb", "Sb", "Sb", "Sb", "Sb", "Rh", "Rh", "Rh", "Rh", "Rh", "Rh", "Sb", "Sb", "Sb"], "cartesian_positions_angstrom": [[0.498, 9.284, -16.085], [0.525, 5.602, -16.14], [0.488, 1.884, -16.085], [2.925, 9.243, -14.976], [2.908, 1.929, -14.959], [5.489, 3.8, -14.896], [5.505, 7.401, -14.852], [2.854, 5.59, -14.922], [5.39, 11.104, -14.954], [1.521, 7.514, -13.555], [1.884, 11.08, -13.381], [1.498, 3.676, -13.54], [4.802, 5.558, -13.046], [4.805, 1.95, -13.225], [4.747, 9.265, -13.165], [3.174, 11.03, -10.856], [1.567, 2.842, -10.783], [1.595, 8.227, -10.794], [4.772, 2.724, -10.664], [6.362, 5.536, -10.773], [4.752, 8.315, -10.647], [1.612, 0.988, -10.085], [3.13, 9.21, -10.068], [3.19, 3.681, -10.076], [1.624, 6.394, -10.107], [-0.032, 3.692, -10.068], [6.414, 0.002, -10.512], [4.774, 0.867, -10.042], [0.031, 9.189, -10.067], [3.28, 5.533, -10.734], [4.818, 6.498, -9.981], [3.166, 9.208, -8.112], [-0.004, 3.687, -8.106], [1.614, 0.952, -8.105], [4.773, 0.902, -8.078], [0.016, 9.185, -8.08], [3.189, 3.685, -8.107], [1.608, 6.422, -8.13], [4.797, 6.457, -8.06], [0.019, -0.001, -7.485], [3.198, 5.519, -7.465], [4.781, 2.753, -7.475], [4.776, 8.309, -7.46], [6.391, 5.52, -7.461], [3.177, 11.043, -7.462], [1.594, 2.777, -7.465], [1.598, 8.259, -7.468], [0.008, 5.523, -5.505], [1.597, 8.275, -5.507], [0.008, 0.001, -5.512], [1.595, 2.768, -5.506], [3.192, 5.522, -5.507], [4.782, 8.294, -5.502], [3.185, 0.0, -5.503], [4.784, 2.762, -5.51], [4.787, 6.447, -4.879], [6.383, 9.207, -4.878], [4.786, 0.919, -4.883], [6.376, 3.682, -4.876], [1.6, 6.441, -4.871], [3.185, 9.206, -4.874], [1.595, 0.926, -4.877], [3.192, 3.682, -4.875], [4.783, 6.443, -2.917], [6.377, 9.204, -2.917], [4.783, 0.92, -2.917], [6.377, 3.682, -2.917], [1.594, 6.443, -2.917], [3.188, 9.204, -2.917], [1.594, 0.92, -2.917], [3.188, 3.682, -2.917], [0.0, 5.522, -2.277], [1.594, 8.284, -2.277], [0.0, 0.0, -2.277], [1.594, 2.761, -2.277], [3.188, 5.522, -2.277], [4.783, 8.284, -2.277], [3.188, 0.0, -2.277], [4.783, 2.761, -2.277], [0.0, 5.522, -0.32], [1.594, 8.284, -0.32], [0.0, 0.0, -0.32], [1.594, 2.761, -0.32], [3.188, 5.522, -0.32], [4.783, 8.284, -0.32], [3.188, 0.0, -0.32], [4.783, 2.761, -0.32], [4.783, 6.443, 0.32], [6.377, 9.204, 0.32], [4.783, 0.92, 0.32], [6.377, 3.682, 0.32], [1.594, 6.443, 0.32], [3.188, 9.204, 0.32], [1.594, 0.92, 0.32], [3.188, 3.682, 0.32], [4.783, 6.443, 2.277], [6.377, 9.204, 2.277], [4.783, 0.92, 2.277], [6.377, 3.682, 2.277], [1.594, 6.443, 2.277], [3.188, 9.204, 2.277], [1.594, 0.92, 2.277], [3.188, 3.682, 2.277], [0.0, 5.522, 2.917], [1.594, 8.284, 2.917], [0.0, 0.0, 2.917], [1.594, 2.761, 2.917], [3.188, 5.522, 2.917], [4.783, 8.284, 2.917], [3.188, 0.0, 2.917], [4.783, 2.761, 2.917], [0.008, 5.506, 4.873], [1.598, 8.281, 4.878], [-0.003, 0.005, 4.877], [1.599, 2.757, 4.886], [3.204, 5.509, 4.87], [4.789, 8.272, 4.86], [3.204, 0.004, 4.873], [4.79, 2.755, 4.888], [4.796, 6.433, 5.509], [6.369, 9.204, 5.481], [4.787, 0.924, 5.538], [6.383, 3.675, 5.533], [1.608, 6.423, 5.483], [3.206, 9.203, 5.474], [1.604, 0.911, 5.5], [3.196, 3.676, 5.522], [3.227, 9.196, 7.419], [4.815, 6.43, 7.469], [1.609, 0.882, 7.456], [3.211, 3.667, 7.489], [1.622, 6.406, 7.428], [6.344, 9.21, 7.432], [6.378, 3.673, 7.509], [4.794, 0.93, 7.529], [1.6, 8.277, 7.902], [6.415, 5.528, 8.131], [3.221, 5.516, 8.123], [1.613, 2.722, 8.086], [0.021, -0.012, 8.097], [3.195, 11.008, 8.113], [4.785, 2.777, 8.166], [4.779, 8.253, 8.118], [1.543, 8.332, 9.772], [1.572, 2.718, 10.019], [3.24, 5.558, 10.08], [3.262, 10.979, 10.092], [0.096, 5.527, 10.117], [6.337, 10.989, 10.092], [4.8, 8.252, 10.128], [4.81, 2.756, 10.198], [1.691, 6.59, 10.65], [0.03, 9.147, 10.581], [0.078, 3.7, 10.693], [4.796, 0.902, 10.632], [3.112, 9.089, 10.681], [3.088, 3.715, 10.756], [1.63, 0.857, 10.736], [4.863, 6.386, 10.817], [2.064, 8.011, 12.43], [1.994, 4.162, 12.634], [1.83, 0.63, 12.812], [5.105, 6.158, 13.027], [5.147, 9.838, 13.199], [5.118, 2.406, 13.277], [1.182, 6.189, 14.205], [1.251, 9.68, 14.352], [1.25, 2.485, 14.466], [3.746, 7.913, 14.385], [3.758, 4.368, 14.474], [3.712, 0.574, 14.557], [6.169, 7.917, 15.668], [6.2, 4.35, 15.676], [6.182, 0.55, 15.671], [3.014, 9.742, 16.33], [3.055, 2.474, 16.352], [2.955, 6.14, 16.302], [0.538, 9.792, 17.52], [0.548, 2.427, 17.516], [0.526, 6.114, 17.578], [4.425, 0.576, 17.601], [4.442, 4.308, 17.605], [4.434, 7.935, 17.602], [1.944, 0.582, 18.778], [1.939, 4.278, 18.786], [1.944, 7.952, 18.797], [5.137, 9.786, 19.437], [5.133, 2.432, 19.417], [5.132, 6.12, 19.464], [1.23, 9.798, 20.63], [1.23, 2.424, 20.603], [1.228, 6.113, 20.651], [3.716, 0.584, 20.69], [3.717, 4.267, 20.686], [3.717, 7.956, 20.705], [6.184, 0.588, 21.907], [6.19, 4.263, 21.911], [6.194, 7.956, 21.932], [3.0, 9.795, 22.552], [3.01, 2.43, 22.534], [3.006, 6.104, 22.552], [0.507, 9.808, 23.766], [0.526, 2.427, 23.721], [0.515, 6.09, 23.761], [4.409, 0.58, 23.835], [4.418, 4.276, 23.833], [4.402, 7.947, 23.823], [1.919, 0.615, 25.012], [1.941, 4.235, 25.012], [1.902, 7.952, 24.965]]}}, {"contact_face": "(001)", "contact_strains_percent": [6.3, -5.2], "area_angstrom2": 70.4, "formula": "Ga72N72Rh24Sb27", "electron_barrier_eV": 2.07, "hole_barrier_eV": 1.08, "interface_energy_J_per_m2": 2.14, "rough_electron_barrier_at_the_opposite_face_eV": 0.44, "k_mesh": [4, 2, 1], "largest_force_eV_per_angstrom": 0.056, "relaxation_settled": true, "thickest_mixed_layer_angstrom": 0.0, "contact_atoms": 51, "contact_atoms_over_3.6_angstrom_from_the_semiconductors": 38, "structure_from_the_learned_potential": {"lattice_angstrom": [[6.377, 0.0, 0.0], [0.0, 11.045, 0.0], [2.494, -0.538, 38.107]], "species": ["Sb", "Sb", "Sb", "Rh", "Rh", "Rh", "Rh", "Rh", "Rh", "Sb", "Sb", "Sb", "Sb", "Sb", "Sb", "Ga", "Ga", "Ga", "Ga", "Ga", "Ga", "Ga", "N", "N", "N", "N", "Ga", "N", "N", "N", "N", "Ga", "Ga", "Ga", "Ga", "Ga", "Ga", "Ga", "Ga", "N", "N", "N", "N", "N", "N", "N", "N", "Ga", "Ga", "Ga", "Ga", "Ga", "Ga", "Ga", "Ga", "N", "N", "N", "N", "N", "N", "N", "N", "Ga", "Ga", "Ga", "Ga", "Ga", "Ga", "Ga", "Ga", "N", "N", "N", "N", "N", "N", "N", "N", "Ga", "Ga", "Ga", "Ga", "Ga", "Ga", "Ga", "Ga", "N", "N", "N", "N", "N", "N", "N", "N", "Ga", "Ga", "Ga", "Ga", "Ga", "Ga", "Ga", "Ga", "N", "N", "N", "N", "N", "N", "N", "N", "Ga", "Ga", "Ga", "Ga", "Ga", "Ga", "Ga", "Ga", "N", "N", "N", "N", "N", "N", "N", "N", "Ga", "Ga", "Ga", "Ga", "Ga", "Ga", "Ga", "Ga", "N", "N", "N", "N", "N", "N", "N", "N", "Ga", "Ga", "Ga", "Ga", "Ga", "Ga", "Ga", "Ga", "N", "N", "N", "N", "N", "N", "N", "N", "Sb", "Sb", "Sb", "Rh", "Rh", "Rh", "Rh", "Rh", "Rh", "Sb", "Sb", "Sb", "Sb", "Sb", "Sb", "Rh", "Rh", "Rh", "Rh", "Rh", "Rh", "Sb", "Sb", "Sb", "Sb", "Sb", "Sb", "Rh", "Rh", "Rh", "Rh", "Rh", "Rh", "Sb", "Sb", "Sb"], "cartesian_positions_angstrom": [[7.087, 9.764, -16.059], [6.928, 2.445, -16.069], [7.159, 6.021, -15.978], [5.128, 0.504, -15.216], [5.311, 7.715, -15.219], [5.209, 4.379, -15.11], [2.131, 0.834, -14.787], [2.141, 7.935, -14.712], [2.258, 4.005, -14.799], [3.509, 10.001, -13.633], [4.047, 2.418, -13.665], [3.578, 6.007, -13.649], [6.64, 11.181, -13.127], [6.515, 8.301, -12.94], [6.842, 4.117, -12.938], [3.229, 5.565, -10.807], [4.723, 2.746, -10.764], [6.4, 5.478, -10.686], [4.872, 8.277, -10.681], [6.384, 0.038, -10.533], [3.208, -0.069, -10.795], [1.5, 2.784, -10.728], [1.622, 6.417, -10.071], [3.141, 3.708, -10.17], [3.216, 9.15, -10.11], [1.656, 0.941, -10.096], [1.576, 8.264, -10.624], [4.824, 6.438, -10.084], [4.736, 0.92, -10.082], [6.398, 9.248, -9.944], [6.285, 3.638, -9.972], [4.796, 6.434, -8.095], [1.606, 6.425, -8.086], [3.174, 3.691, -8.139], [4.76, 0.927, -8.083], [6.347, 3.664, -8.044], [6.384, 9.212, -8.005], [3.199, 9.187, -8.093], [1.619, 0.932, -8.089], [1.609, 8.269, -7.466], [1.597, 2.765, -7.48], [3.187, -0.021, -7.478], [3.201, 5.514, -7.485], [6.379, 0.031, -7.473], [4.783, 8.272, -7.463], [6.383, 5.518, -7.467], [4.74, 2.756, -7.465], [0.002, 5.524, -5.498], [1.602, 8.279, -5.493], [0.001, 0.014, -5.497], [1.597, 2.765, -5.505], [3.193, 5.518, -5.509], [4.781, 8.278, -5.493], [3.188, -0.006, -5.501], [4.767, 2.762, -5.498], [4.782, 6.439, -4.88], [6.379, 9.208, -4.889], [4.777, 0.919, -4.881], [6.371, 3.677, -4.887], [1.599, 6.439, -4.881], [3.191, 9.203, -4.878], [1.598, 0.924, -4.883], [3.182, 3.685, -4.876], [4.783, 6.443, -2.917], [6.377, 9.204, -2.917], [4.783, 0.92, -2.917], [6.377, 3.682, -2.917], [1.594, 6.443, -2.917], [3.188, 9.204, -2.917], [1.594, 0.92, -2.917], [3.188, 3.682, -2.917], [0.0, 5.522, -2.277], [1.594, 8.284, -2.277], [0.0, 0.0, -2.277], [1.594, 2.761, -2.277], [3.188, 5.522, -2.277], [4.783, 8.284, -2.277], [3.188, 0.0, -2.277], [4.783, 2.761, -2.277], [0.0, 5.522, -0.32], [1.594, 8.284, -0.32], [0.0, 0.0, -0.32], [1.594, 2.761, -0.32], [3.188, 5.522, -0.32], [4.783, 8.284, -0.32], [3.188, 0.0, -0.32], [4.783, 2.761, -0.32], [4.783, 6.443, 0.32], [6.377, 9.204, 0.32], [4.783, 0.92, 0.32], [6.377, 3.682, 0.32], [1.594, 6.443, 0.32], [3.188, 9.204, 0.32], [1.594, 0.92, 0.32], [3.188, 3.682, 0.32], [4.783, 6.443, 2.277], [6.377, 9.204, 2.277], [4.783, 0.92, 2.277], [6.377, 3.682, 2.277], [1.594, 6.443, 2.277], [3.188, 9.204, 2.277], [1.594, 0.92, 2.277], [3.188, 3.682, 2.277], [0.0, 5.522, 2.917], [1.594, 8.284, 2.917], [0.0, 0.0, 2.917], [1.594, 2.761, 2.917], [3.188, 5.522, 2.917], [4.783, 8.284, 2.917], [3.188, 0.0, 2.917], [4.783, 2.761, 2.917], [0.002, 5.52, 4.876], [1.596, 8.286, 4.877], [-0.0, 0.003, 4.867], [1.588, 2.766, 4.881], [3.189, 5.524, 4.877], [4.789, 8.28, 4.865], [3.191, 0.005, 4.87], [4.784, 2.774, 4.874], [4.785, 6.443, 5.51], [6.373, 9.209, 5.503], [4.786, 0.93, 5.492], [6.374, 3.688, 5.526], [1.593, 6.443, 5.507], [3.2, 9.205, 5.488], [1.591, 0.916, 5.503], [3.185, 3.684, 5.51], [3.228, 9.199, 7.438], [1.586, 0.908, 7.46], [4.788, 0.952, 7.442], [6.358, 9.215, 7.461], [1.583, 6.44, 7.468], [3.182, 3.673, 7.473], [4.801, 6.441, 7.473], [6.365, 3.7, 7.509], [1.606, 8.31, 8.02], [3.206, 11.044, 8.044], [1.588, 2.739, 8.081], [6.354, 0.01, 8.105], [3.188, 5.526, 8.087], [4.765, 2.767, 8.115], [4.794, 8.267, 8.128], [0.005, 5.544, 8.147], [1.634, 8.4, 9.928], [3.301, 11.052, 9.974], [1.495, 2.739, 10.034], [3.222, 5.559, 10.027], [6.286, 0.019, 10.082], [4.819, 2.773, 10.117], [4.816, 8.208, 10.14], [6.353, 5.493, 10.18], [0.002, 3.676, 10.656], [1.619, 0.831, 10.594], [3.104, 3.686, 10.61], [1.626, 6.553, 10.604], [0.031, 9.207, 10.635], [3.257, 9.224, 10.635], [4.749, 0.975, 10.792], [4.759, 6.386, 10.832], [1.883, 0.188, 12.56], [1.94, 7.171, 12.571], [2.912, 3.69, 12.679], [6.382, 9.191, 12.739], [3.414, 9.221, 12.828], [4.254, 5.929, 13.152], [4.208, 1.427, 13.15], [1.257, 5.289, 14.092], [1.24, 2.079, 14.097], [5.62, 3.694, 14.405], [5.866, 10.969, 14.554], [5.894, 7.432, 14.579], [3.024, 9.199, 15.462], [3.303, 5.626, 15.653], [3.287, 1.751, 15.656], [1.368, 0.09, 16.441], [1.358, 3.711, 16.506], [1.381, 7.26, 16.463], [4.547, -0.214, 16.998], [4.535, 3.692, 16.964], [4.54, 7.574, 17.021], [6.351, 1.856, 17.756], [6.355, 5.523, 17.81], [6.492, 9.201, 17.805], [2.663, -0.025, 18.841], [2.608, 3.703, 18.826], [2.634, 7.377, 18.879], [4.43, 1.882, 19.517], [4.471, 5.538, 19.597], [4.501, 9.175, 19.607], [1.244, 1.813, 20.215], [1.32, 5.521, 20.305], [1.26, 9.227, 20.301], [5.779, 0.032, 20.958], [5.888, 3.681, 20.962], [5.872, 7.351, 21.066]]}, "structure_relaxed_in_r2scan": {"lattice_angstrom": [[6.377, 0.0, 0.0], [0.0, 11.045, 0.0], [2.444, -0.535, 38.094]], "species": ["Sb", "Sb", "Sb", "Rh", "Rh", "Rh", "Rh", "Rh", "Rh", "Sb", "Sb", "Sb", "Sb", "Sb", "Sb", "Ga", "Ga", "Ga", "Ga", "Ga", "Ga", "Ga", "N", "N", "N", "N", "Ga", "N", "N", "N", "N", "Ga", "Ga", "Ga", "Ga", "Ga", "Ga", "Ga", "Ga", "N", "N", "N", "N", "N", "N", "N", "N", "Ga", "Ga", "Ga", "Ga", "Ga", "Ga", "Ga", "Ga", "N", "N", "N", "N", "N", "N", "N", "N", "Ga", "Ga", "Ga", "Ga", "Ga", "Ga", "Ga", "Ga", "N", "N", "N", "N", "N", "N", "N", "N", "Ga", "Ga", "Ga", "Ga", "Ga", "Ga", "Ga", "Ga", "N", "N", "N", "N", "N", "N", "N", "N", "Ga", "Ga", "Ga", "Ga", "Ga", "Ga", "Ga", "Ga", "N", "N", "N", "N", "N", "N", "N", "N", "Ga", "Ga", "Ga", "Ga", "Ga", "Ga", "Ga", "Ga", "N", "N", "N", "N", "N", "N", "N", "N", "Ga", "Ga", "Ga", "Ga", "Ga", "Ga", "Ga", "Ga", "N", "N", "N", "N", "N", "N", "N", "N", "Ga", "Ga", "Ga", "Ga", "Ga", "Ga", "Ga", "Ga", "N", "N", "N", "N", "N", "N", "N", "N", "Sb", "Sb", "Sb", "Rh", "Rh", "Rh", "Rh", "Rh", "Rh", "Sb", "Sb", "Sb", "Sb", "Sb", "Sb", "Rh", "Rh", "Rh", "Rh", "Rh", "Rh", "Sb", "Sb", "Sb", "Sb", "Sb", "Sb", "Rh", "Rh", "Rh", "Rh", "Rh", "Rh", "Sb", "Sb", "Sb"], "cartesian_positions_angstrom": [[7.15, 9.757, -16.079], [6.96, 2.455, -16.063], [7.221, 6.024, -15.987], [5.136, 0.528, -15.216], [5.3, 7.645, -15.259], [5.25, 4.396, -15.103], [2.166, 0.825, -14.823], [2.217, 7.948, -14.73], [2.283, 4.019, -14.825], [3.54, 10.021, -13.603], [4.066, 2.443, -13.653], [3.606, 5.995, -13.643], [6.67, 11.138, -13.148], [6.549, 8.236, -13.002], [6.891, 4.127, -12.961], [3.231, 5.565, -10.829], [4.698, 2.74, -10.766], [6.402, 5.474, -10.711], [4.878, 8.275, -10.689], [6.37, 0.046, -10.581], [3.201, -0.065, -10.81], [1.484, 2.785, -10.726], [1.623, 6.419, -10.076], [3.124, 3.713, -10.154], [3.21, 9.146, -10.109], [1.644, 0.939, -10.094], [1.559, 8.264, -10.635], [4.826, 6.435, -10.08], [4.728, 0.918, -10.069], [6.394, 9.258, -9.95], [6.269, 3.641, -9.976], [4.797, 6.435, -8.107], [1.606, 6.428, -8.101], [3.165, 3.696, -8.147], [4.754, 0.928, -8.094], [6.335, 3.667, -8.057], [6.379, 9.22, -8.022], [3.194, 9.186, -8.11], [1.612, 0.933, -8.106], [1.603, 8.273, -7.466], [1.588, 2.768, -7.479], [3.18, -0.021, -7.476], [3.201, 5.519, -7.481], [6.374, 0.035, -7.467], [4.78, 8.275, -7.462], [6.384, 5.521, -7.463], [4.73, 2.758, -7.46], [0.002, 5.525, -5.502], [1.6, 8.28, -5.501], [-0.001, 0.016, -5.501], [1.593, 2.766, -5.511], [3.191, 5.521, -5.512], [4.779, 8.28, -5.498], [3.184, -0.005, -5.506], [4.762, 2.763, -5.501], [4.782, 6.441, -4.879], [6.378, 9.21, -4.888], [4.774, 0.921, -4.879], [6.368, 3.679, -4.886], [1.598, 6.441, -4.88], [3.188, 9.204, -4.877], [1.597, 0.925, -4.881], [3.178, 3.688, -4.875], [4.783, 6.443, -2.917], [6.377, 9.204, -2.917], [4.783, 0.92, -2.917], [6.377, 3.682, -2.917], [1.594, 6.443, -2.917], [3.188, 9.204, -2.917], [1.594, 0.92, -2.917], [3.188, 3.682, -2.917], [0.0, 5.522, -2.277], [1.594, 8.284, -2.277], [0.0, 0.0, -2.277], [1.594, 2.761, -2.277], [3.188, 5.522, -2.277], [4.783, 8.284, -2.277], [3.188, 0.0, -2.277], [4.783, 2.761, -2.277], [0.0, 5.522, -0.32], [1.594, 8.284, -0.32], [0.0, 0.0, -0.32], [1.594, 2.761, -0.32], [3.188, 5.522, -0.32], [4.783, 8.284, -0.32], [3.188, 0.0, -0.32], [4.783, 2.761, -0.32], [4.783, 6.443, 0.32], [6.377, 9.204, 0.32], [4.783, 0.92, 0.32], [6.377, 3.682, 0.32], [1.594, 6.443, 0.32], [3.188, 9.204, 0.32], [1.594, 0.92, 0.32], [3.188, 3.682, 0.32], [4.783, 6.443, 2.277], [6.377, 9.204, 2.277], [4.783, 0.92, 2.277], [6.377, 3.682, 2.277], [1.594, 6.443, 2.277], [3.188, 9.204, 2.277], [1.594, 0.92, 2.277], [3.188, 3.682, 2.277], [0.0, 5.522, 2.917], [1.594, 8.284, 2.917], [0.0, 0.0, 2.917], [1.594, 2.761, 2.917], [3.188, 5.522, 2.917], [4.783, 8.284, 2.917], [3.188, 0.0, 2.917], [4.783, 2.761, 2.917], [-0.004, 5.519, 4.88], [1.59, 8.286, 4.879], [-0.006, 0.003, 4.87], [1.583, 2.765, 4.885], [3.183, 5.523, 4.881], [4.783, 8.278, 4.869], [3.186, 0.005, 4.873], [4.78, 2.775, 4.88], [4.78, 6.44, 5.51], [6.367, 9.21, 5.498], [4.781, 0.931, 5.491], [6.371, 3.688, 5.532], [1.588, 6.444, 5.506], [3.194, 9.205, 5.484], [1.586, 0.918, 5.502], [3.179, 3.683, 5.513], [3.216, 9.196, 7.434], [1.576, 0.908, 7.461], [4.779, 0.952, 7.443], [6.345, 9.213, 7.456], [1.572, 6.438, 7.469], [3.171, 3.67, 7.479], [4.79, 6.435, 7.476], [6.36, 3.697, 7.517], [1.594, 8.309, 8.017], [3.196, 11.042, 8.038], [1.581, 2.735, 8.1], [6.345, 0.007, 8.105], [3.174, 5.523, 8.095], [4.758, 2.769, 8.12], [4.781, 8.263, 8.116], [-0.002, 5.541, 8.154], [1.605, 8.405, 9.924], [3.288, 11.044, 9.968], [1.487, 2.73, 10.061], [3.202, 5.561, 10.036], [6.266, 0.011, 10.083], [4.814, 2.77, 10.123], [4.79, 8.209, 10.13], [6.337, 5.493, 10.191], [-0.005, 3.675, 10.682], [1.602, 0.815, 10.615], [3.097, 3.687, 10.644], [1.608, 6.564, 10.632], [-0.003, 9.2, 10.636], [3.231, 9.22, 10.624], [4.733, 0.971, 10.78], [4.741, 6.386, 10.817], [1.878, 0.154, 12.562], [1.942, 7.201, 12.575], [2.957, 3.694, 12.692], [6.339, 9.202, 12.727], [3.447, 9.225, 12.812], [4.262, 5.988, 13.118], [4.221, 1.377, 13.114], [1.315, 5.292, 14.099], [1.305, 2.084, 14.083], [5.671, 3.692, 14.372], [5.917, 10.983, 14.575], [5.947, 7.432, 14.59], [3.035, 9.204, 15.453], [3.35, 5.639, 15.637], [3.334, 1.742, 15.631], [1.42, 0.09, 16.467], [1.38, 3.683, 16.498], [1.43, 7.264, 16.489], [4.558, -0.181, 16.992], [4.541, 3.696, 16.937], [4.554, 7.561, 17.001], [6.384, 1.856, 17.719], [6.401, 5.515, 17.776], [6.517, 9.201, 17.77], [2.669, -0.026, 18.844], [2.618, 3.698, 18.829], [2.647, 7.365, 18.869], [4.506, 1.883, 19.444], [4.542, 5.522, 19.543], [4.532, 9.17, 19.533], [1.257, 1.809, 20.223], [1.342, 5.522, 20.309], [1.288, 9.206, 20.299], [5.757, 0.025, 20.914], [5.875, 3.674, 20.943], [5.85, 7.35, 21.018]]}}], "notes_on_the_results": {"notes": ["the search could add or remove atoms at the chemical potentials given, as if from a reservoir, and the interface energy includes what that gained; had the two crystals been their only source, with pure elements left over, the same cells would give 2.38 J/m², or less if those elements reacted in turn"]}, "run_times": ["structure search with the learned potential PET-MAD, 2 runs (195 to 210 atoms): 929 to 1,019 s each on 16 vCPUs (AMD EPYC).", "r²SCAN relaxation in our DFT code, 2 runs (195 to 210 atoms): 252 to 466 s each on 16 vCPUs (AMD EPYC).", "r²SCAN single point in our DFT code (210 atoms): 1,293 s on 16 vCPUs (AMD EPYC).", "r²SCAN single point in our DFT code (195 atoms): 188 s on 16 vCPUs (AMD EPYC)."]}